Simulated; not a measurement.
{"formula": "KCu3Se2", "space_group": "C2/m", "property": "orbital make-up of the electronic states", "method": {"name": "r²SCAN, with Löwdin's projections of the states", "program": "our DFT code", "known_error": "In our tests on 61 crystals, our DFT code and VASP agreed within 0.05 eV on a centre and 1 point on a share nine times in ten, but another choice of orbitals often changes a share by 10 to 60% of itself, and typically moves a centre by 0.1 eV, or by 0.3 for an early metal's d and 0.7 for a metal's p."}, "notes": ["Our DFT code projects the states on free atoms' orbitals, made orthogonal by Löwdin's method, and our own script averages over energy, so counts and shares are approximate.", "A shell's centre is the mean energy of the middle 80% of its filled states, over all its element's atoms, and its marks are the means around their 10% and 90% points. Its count includes its share of the bonds, so a formally empty shell has one too.", "Energies are from the valence-band top, and states are counted down to −12 eV, or −17 for K 3p and Se 4p. A shell may have gaps between its marks, so its centre is a mean and needn't be a level. Weight in a distant band can pull a mark far out, and the centre too.", "The shares of the highest filled and the lowest empty state are means over any states that are degenerate with them. Those within 0.3 eV can differ, since a flatter band nearby can outweigh that state.", "These states are calculated without spin–orbit coupling, which would split Se 4p.", "The remaining notes are on the crystal's structure and ground state.", "r²SCAN puts Cu's and Ag's filled d levels too high, so such a compound's gap is typically 0.6 to 1.1 eV too narrow, and can close."], "caution": "Some of these results are doubtful; see the notes after them.", "structure": {"cell": {"a": 15.172, "b": 3.995, "c": 8.4, "beta": 112.23}, "sites": [["K", "4i", 0.1356, 0, 0.0477], ["Cu", "4i", 0.0603, 0, 0.4135], ["Cu", "4i", 0.3106, 0, 0.5527], ["Cu", "4i", 0.4143, 0, 0.3775], ["Se", "4i", 0.1976, 0, 0.6878], ["Se", "4i", 0.4777, 0, 0.7663]], "relaxed_in": "r²SCAN", "starting_structure": "a calculated one from the Open Quantum Materials Database"}, "values": {"filled_shells": {"K 3p": {"electrons_per_atom": 6.0, "centre_eV": -14.93, "lower_mark_eV": -15.1, "upper_mark_eV": -14.6}, "Cu 3d": {"electrons_per_atom": 9.8, "centre_eV": -2.54, "lower_mark_eV": -4.1, "upper_mark_eV": -1.3}, "Se 4p": {"electrons_per_atom": 5.0, "centre_eV": -3.83, "lower_mark_eV": -6.0, "upper_mark_eV": -0.9}}, "shares_within_0.3_eV_of_the_valence_band_top_percent": {"Se 4p": 52, "Cu 3d": 46, "the rest": 3}, "shares_within_0.3_eV_of_the_conduction_band_bottom_percent": {"Se 4p": 25, "Cu 3d": 10, "the rest": 65}, "shares_of_the_highest_filled_state_percent": {"Se 4p": 60, "Cu 3d": 39, "the rest": 1}, "shares_of_the_lowest_empty_state_percent": {"Se 4p": 16, "Cu 3d": 10, "the rest": 73}}, "ground_state": {"method": "r²SCAN", "program": "our DFT code", "energy_above_hull_meV_per_atom": 23, "magnetic_order": "none"}, "notes_on_the_results": {"notes": ["The highest energy at which K 3p holds most of the states is −14.77 eV, and the next band begins 0.10 eV above that.", "The rest of the states lies in shells that aren't named, such as most elements' outer s, or in no orbital, as between the atoms. At the conduction-band bottom it is so large that the named shells are a poor description. Most metals' empty p shells aren't projected on, so their neighbours' counts and shares take in part of that weight.", "The remaining notes are on the crystal's structure and ground state.", "Learned potentials relaxed some other structures of this formula and put them higher, and DFT didn't calculate them, so one may still be lower."]}, "run_times": {"this_property": ["Our DFT code, r²SCAN single point with density of states (12 atoms, 256 k-points, 1,575-point k-mesh for the density of states): 58 s on 16 vCPUs (AMD EPYC)."]}}